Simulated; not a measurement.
{"formula": "CaWO4", "space_group": "I4_1/a", "property": "the optical frequencies, with the atoms that move in each", "method": {"name": "lattice dynamics at Γ, starting from the crystal as relaxed in LDA", "program": "our DFT code", "run_in": "LDA", "as_run": ["Our DFT code calculated the vibrations at Γ by perturbation theory in LDA, for the relaxed crystal."], "in_general": "The harmonic frequencies at the zone centre of the primitive cell are calculated in the ground state's own method and magnetic order, for a metal or an insulator. They leave out the longitudinal shift, anharmonicity and the rest of the zone, so they can't show that a crystal is stable. Against 15 or more crystals' measurements, r²SCAN's and HSE06's highest frequency was typically 2 or 3% off, more if soft. Our DFT code gives the force constants, or VASP the forces on displaced atoms, from which our own scripts take them. The scripts impose the crystal's symmetry and the acoustic sum rule, and find the modes."}, "notes": ["Our DFT code calculated the vibrations at Γ by perturbation theory in LDA, for the relaxed crystal."], "values": {"lowest_optical_vibration_at_Γ_in_cm⁻¹": 73, "highest_vibration_at_Γ_without_the_longitudinal_shift_in_cm⁻¹": 917}, "structure": {"origin_choice": 2, "cell": {"a": 5.152, "c": 11.016}, "sites": [["Ca", "4a", 0, 0.25, 0.125], ["W", "4b", 0, 0.25, 0.625], ["O", "16f", 0.162, 0.0091, 0.7136]], "relaxed_in": "LDA", "starting_structure": "a measured one from the Crystallography Open Database"}, "notes_on_the_results": {"notes": ["Optical vibrations at Γ in cm⁻¹, each with the element that has the largest share of its kinetic energy: 73 (83% W), 121 (×2, 82% W), 129 (×2, 93% O), 173 (40% O), 208 (×2, 90% Ca), 215 (×2, 79% Ca), 225 (100% O), 236 (51% O), 238 (91% Ca), 262 (100% O), 298 (×2, 90% O), 313 (×2, 89% O), 330 (100% O), 337 (91% O), 406 (98% O), 413 (×2, 97% O), 439 (96% O), 453 (100% O), 782 (91% O), 792 (×2, 88% O), 801 (×2, 89% O), 835 (87% O), 907 (100% O), 917 (100% O). In a polar crystal these are the transverse frequencies.", "Each element's frequency in cm⁻¹, if one of its atoms moved in every primitive cell, all in step, with the other atoms held, as a root mean square over sites and directions: Ca 218, W 292 and O 529. The root mean square of all the frequencies at Γ, with the three acoustic ones as zero, is 457 cm⁻¹."]}, "run_times": {"this_calculation": ["Our DFT code, LDA DFPT Γ-point phonons with their ground state (12 atoms, 75 k-points): 25 s on 16 vCPUs (Intel Xeon)."]}}